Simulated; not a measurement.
{"formula": "RbH2I3O9", "space_group": "P1", "property": "orbital make-up of the electronic states", "method": {"name": "r²SCAN, with Löwdin's projections of the states", "program": "our DFT code", "known_error": "In our tests on 61 crystals, our DFT code and VASP agreed within 0.05 eV on a centre and 1 point on a share nine times in ten, but another choice of orbitals often changes a share by 10 to 60% of itself, and typically moves a centre by 0.1 eV, or by 0.3 for an early metal's d and 0.7 for a metal's p."}, "notes": ["Our DFT code projects the states on free atoms' orbitals, made orthogonal by Löwdin's method, and our own script averages over energy, so counts and shares are approximate.", "A shell's centre is the mean energy of the middle 80% of its filled states, over all its element's atoms, and its marks are the means around their 10% and 90% points. Its count includes its share of the bonds, so a formally empty shell has one too.", "What a shell has below the lowest energy that is counted, as in the 2s bands of N, O and F, is left out, so its count can be short.", "Energies are from the valence-band top, and states are counted down to −12 eV, or −17 for Rb 4p. A shell may have gaps between its marks, so its centre is a mean and needn't be a level. Weight in a distant band can pull a mark far out, and the centre too.", "The shares of the highest filled and the lowest empty state are means over any states that are degenerate with them. Those within 0.3 eV can differ, since a flatter band nearby can outweigh that state.", "The rest of the states lies in shells that aren't named, such as most elements' outer s, or in no orbital, as between the atoms. Most metals' empty p shells aren't projected on, so their neighbours' counts and shares take in part of that weight.", "These states are calculated without spin–orbit coupling, which would split I 5p and Rb 4p.", "The remaining notes are on the crystal's structure and ground state.", "The gap in r²SCAN is typically 20 to 30% too narrow, by our tests."], "values": {"filled_shells": {"Rb 4p": {"electrons_per_atom": 6.0, "centre_eV": -8.25, "lower_mark_eV": -8.4, "upper_mark_eV": -8.1}, "H 1s": {"electrons_per_atom": 0.3, "centre_eV": -6.53, "lower_mark_eV": -9.8, "upper_mark_eV": -3.5}, "I 5p": {"electrons_per_atom": 2.3, "centre_eV": -4.95, "lower_mark_eV": -7.9, "upper_mark_eV": -2.1}, "O 2p": {"electrons_per_atom": 4.9, "centre_eV": -2.28, "lower_mark_eV": -6.0, "upper_mark_eV": -0.6}}, "shares_within_0.3_eV_of_the_valence_band_top_percent": {"O 2p": 81, "I 5p": 7, "the rest": 11}, "shares_within_0.3_eV_of_the_conduction_band_bottom_percent": {"I 5p": 56, "O 2p": 30, "the rest": 14}, "shares_of_the_highest_filled_state_percent": {"O 2p": 75, "I 5p": 10, "the rest": 15}, "shares_of_the_lowest_empty_state_percent": {"I 5p": 57, "O 2p": 29, "the rest": 14}}, "structure": {"cell": {"a": 7.482, "b": 7.591, "c": 8.245, "alpha": 77.96, "beta": 85.04, "gamma": 82.76}, "sites": [["Rb", "1a", 0, 0, 0], ["Rb", "1a", 0.2767, 0.63, 0.3044], ["H", "1a", 0.1271, 0.8703, 0.6398], ["H", "1a", 0.1652, 0.3113, 0.6815], ["H", "1a", 0.5654, 0.2275, 0.4782], ["H", "1a", 0.7156, 0.4057, 0.8189], ["I", "1a", 0.2992, 0.5148, 0.8151], ["I", "1a", 0.4918, 0.1343, 0.2321], ["I", "1a", 0.5409, 0.9434, 0.8007], ["I", "1a", 0.7482, 0.6876, 0.4878], ["I", "1a", 0.7844, 0.5016, 0.0652], ["I", "1a", 0.9771, 0.1483, 0.4664], ["O", "1a", 0.0022, 0.5773, 0.0563], ["O", "1a", 0.0472, 0.355, 0.5002], ["O", "1a", 0.1034, 0.0015, 0.6488], ["O", "1a", 0.1792, 0.6534, 0.6457], ["O", "1a", 0.2297, 0.287, 0.7861], ["O", "1a", 0.2734, 0.0584, 0.2426], ["O", "1a", 0.3763, 0.7886, 0.9009], ["O", "1a", 0.4482, 0.2426, 0.4249], ["O", "1a", 0.4534, 0.3532, 0.0944], ["O", "1a", 0.5212, 0.4798, 0.7162], ["O", "1a", 0.5509, 0.851, 0.4999], ["O", "1a", 0.5955, 0.0179, 0.985], ["O", "1a", 0.6788, 0.6124, 0.308], ["O", "1a", 0.7409, 0.7832, 0.7954], ["O", "1a", 0.7581, 0.1626, 0.5759], ["O", "1a", 0.8251, 0.2812, 0.2043], ["O", "1a", 0.8308, 0.3875, 0.8754], ["O", "1a", 0.9103, 0.8381, 0.3819]], "relaxed_in": "r²SCAN", "starting_structure": "a measured one from the Crystallography Open Database"}, "ground_state": {"method": "r²SCAN", "program": "our DFT code", "energy_above_hull_meV_per_atom": 0, "magnetic_order": "none"}, "notes_on_the_results": {"notes": ["The highest energy at which Rb 4p holds most of the states is −8.08 eV, and the next band begins 0.80 eV above that."]}, "run_times": {"this_property": ["Our DFT code, r²SCAN single point with density of states (30 atoms, 48 k-points, 448-point k-mesh for the density of states): 3.8 min on 16 vCPUs (AMD EPYC)."]}}